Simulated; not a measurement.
{"step": "Co(CH3C(O)CHC(CH2)O)(acac)2* → Co(acac)2* + CH3C(O)CHC(CH2)O*", "abbreviations": {"acac": "acetylacetonate, C5H7O2"}, "face": "CoAl(110)", "about": "Part of a network of reactions for the thermal atomic layer deposition of CoAl on itself. The slab was cut from the crystal at rev-vdW-DF2's lattice (a = 2.839 Å), and is 6.2 Å thick, with its lowest 50% of atoms held and Al and Co outermost. It's the face that NiAl and RhAl have lowest in rev-vdW-DF2, and its surface energy is 5% above that of CoAl's own lowest, (210), at the middle of the film's range of chemical potentials. In rev-vdW-DF2's tests of this slab with Cl, CO and an adatom, a finer k-mesh than the energies' moved an energy of adsorption by up to 0.02 eV (0.8%), a wider cell (where the site was the same) by 0.006 eV (0.3%), and more held layers by 0.04 eV (1.9%), where the percentages are of those energies' mean size. The clean slab has no moment in rev-vdW-DF2, but r²SCAN+rVV10 has a magnetic state that is 41 meV an atom lower, which isn't used.", "method": "Plane-wave PAW DFT in our DFT code. rev-vdW-DF2 made the structures and vibrations, from starts that learned potentials proposed, and r²SCAN+rVV10, optB88-vdW and RPBE are single points on those structures. optB88-vdW is close kin to rev-vdW-DF2, so their agreement shows little, and RPBE has no dispersion, so it binds large fragments too weakly. A star marks what is adsorbed. Each fragment is alone in its cell on a clean face, where a film that grows is crowded and rough. Energies are electronic, with no zero-point energy unless they say so. The slab is Al56Co56, with its lowest 56 atoms held, in a cell of 1.60 nm² by 25 Å, with a dipole correction. Its k-mesh is 2×2 shifted for structures and 2×2 shifted for energies, which are extrapolated from a Gaussian smearing of 0.2 eV. Each energy had a search for lower electronic states. rev-vdW-DF2's also tested for a magnet, and the other methods have spin only where it found one. Wavenumbers are with the slab held still, so by the reduced mass the stretch of a bond to one of its atoms is too low, by up to about half where that atom is much the lighter. Reactants and products are each at their lowest found, and apart, from runs that aren't among those timed here. For a metal complex that any cycle doses, a whole silane, H2, O2, O3 and N2O, that is only among the forms in which it lands from the gas. Atoms count as bonded within 1.22 times the sum of their covalent radii plus 0.1 Å, and hollows of different stacking aren't told apart.", "search": "The learned potential PET-MAD began 32 scans, and refined the lowest. Another learned potential climbed from 32 copies of the lowest tops. DFT tried 2 of the lowest paths, and a lower one may exist. Moves between sites and conformers are taken to be faster than the step. One calculator jumped between all these structures, which is the likely cause of any warning on its trajectory's energy.", "known_errors": ["Against 15 barriers of small molecules on Ru, Rh, Ir and NiAl, derived from measurements (three are those of functionals that match molecular beams, one of them RPBE), the mean absolute error was 0.41 eV (46% of the mean size) in rev-vdW-DF2, 0.50 (55%) in r²SCAN+rVV10, 0.35 (39%) in optB88-vdW and 0.16 (18%) in RPBE. On average rev-vdW-DF2 put the 7 from the gas 0.56 eV (77%) too low, the 5 splittings on the surface 0.29 eV (31%) too low and the 3 recombinations 0.28 eV (22%) too high. In rev-vdW-DF2, 29 differences between them of over 0.2 eV (0.87 on average) were 58% off, and 86% had the right sign. So rev-vdW-DF2 missed our pass mark (0.2 eV and 25%, with differences under 50% off and 85% right in sign). RPBE met it. Trends between faces are barely tested. No measured case had a halogen, a precursor or a large ligand, or was on Mo or a silicide.", "In all 26 whole reactions that were checked against tabulated enthalpies (of metal halides, carbonyls and RuO₄), all four methods put the way from the gaseous precursor to the film too far uphill, by a mean 1.6 to 1.9 eV a molecule (47% to 57% of the mean size). Their spread doesn't show this error, and how it's shared among the steps is unknown.", "A random 162 steps were searched again on PET-MAD alone, about three times as hard and from another seed. In rev-vdW-DF2 its top was over 0.1 eV lower (about 14% of a typical barrier) in 24, and that much higher in 11. Only 10 of the lower ones were converged saddles that lead to the products, and those were at most 0.5 eV lower.", "As a test of the program alone, VASP made r²SCAN+rVV10 single points on the same structures for 1099 steps of smaller fragments without spin. Its barriers differed from our DFT code's by a mean 0.004 eV (0.6% of their mean size), and by at most 0.03."], "outcome": "In DFT a rough band between a minimum of the reactants and one of the products showed no saddle above both, so the top is the highest minimum on it.", "top_above_the_reactants_eV": {"rev-vdW-DF2": 0.19, "optB88-vdW": 0.2, "RPBE": -0.18}, "reaction_energy_eV": {"rev-vdW-DF2": -1.16, "r²SCAN+rVV10": -1.12, "optB88-vdW": -1.0, "RPBE": -1.45, "range": "0.45 eV, 38% of their mean size (0.16 eV without RPBE)", "signs": "agree"}, "rates": {"about": "By transition-state theory, at kT/h over the highest in free energy of the top and the two sides, with no tunnelling, diffusion or count of equivalent paths. Where two fragments meet, a constant is per site, and is to be multiplied by both coverages. The adsorbate's atoms vibrate harmonically on a rigid slab, with imaginary modes and those under 50 cm⁻¹ raised to that, which understates the entropy of what is loosely bound.", "°C": [200, 300, 400], "forward": {"rev-vdW-DF2_zero_point_change_to_the_top_eV": -0.03, "rev-vdW-DF2_prefactor_over_the_top_at_300_°C_per_s": "4.0e+13", "log10_rate_constant_per_s": {"rev-vdW-DF2": [11.8, 12.2, 12.5], "r²SCAN+rVV10": [10.7, 11.3, 11.8], "optB88-vdW": [11.7, 12.2, 12.5], "RPBE": [13.0, 13.1, 13.1], "range": [2.3, 1.8, 1.3], "range_without_RPBE": [1.1, 0.9, 0.7]}}, "backward": {"rev-vdW-DF2_zero_point_change_to_the_top_eV": 0.0, "rev-vdW-DF2_prefactor_over_the_top_at_300_°C_per_s": "2.7e+14", "log10_rate_constant_per_s": {"rev-vdW-DF2": [-0.1, 2.5, 4.4], "r²SCAN+rVV10": [-0.8, 2.0, 3.9], "optB88-vdW": [1.6, 3.9, 5.6], "RPBE": [-2.0, 0.8, 2.9], "range": [3.6, 3.1, 2.7], "range_without_RPBE": [2.4, 1.9, 1.7]}}}, "in_rev-vdW-DF2": {"apart": {"Co(CH3C(O)CHC(CH2)O)(acac)2*": "Co to 2 Al and 1 Co; C to 1 Al and 1 Co (×3); O to 1 Al and 1 Co (×2); C to 1 Co (×4); O to 1 Al (×2); O to 2 Al and 1 Co", "Co(acac)2*": "Co to 2 Al and 2 Co; C to 1 Co (×4); O to 1 Co (×2); C to 1 Al and 1 Co; O to 1 Al; C to 1 Al; O to 2 Al and 1 Co", "CH3C(O)CHC(CH2)O*": "C to 1 Co (×2); C to 1 Al and 1 Co (×2); O to 1 Al; O to 1 Al and 1 Co"}, "along_the_path": {"before": {"eV_against_the_top_on_the_structures_mesh": -0.17, "parting_Co1–O14_Å": 2.09, "bonded": "Co to 2 Al and 1 Co; C to 1 Al and 1 Co (×3); O to 1 Al and 1 Co (×2); C to 1 Co (×4); O to 1 Al (×2); O to 2 Al and 1 Co"}, "top": {"eV_against_the_top_on_the_structures_mesh": 0.0, "parting_Co1–O14_Å": 2.65, "bonded": "Co to 2 Al and 1 Co; C to 1 Al and 1 Co (×3); O to 1 Al and 1 Co (×2); C to 1 Co (×4); O to 1 Al (×2); O to 2 Al and 1 Co"}, "after": {"eV_against_the_top_on_the_structures_mesh": 0.0, "parting_Co1–O14_Å": 2.65, "bonded": "Co to 2 Al and 1 Co; C to 1 Al and 1 Co (×3); O to 1 Al and 1 Co (×2); C to 1 Co (×4); O to 1 Al (×2); O to 2 Al and 1 Co"}}, "at_the_top": {"bonds_to_the_slab_Å": {"Co1–Co(s)": [2.27], "Co1–Al(s)": [2.79, 2.84], "C2–Co(s)": [2.08], "C2–Al(s)": [2.41], "C5–Co(s)": [2.04], "C5–Al(s)": [2.5], "O6–Al(s)": [1.88], "O6–Co(s)": [2.07], "O14–Al(s)": [1.97], "O14–Co(s)": [2.04], "C19–Co(s)": [2.03], "O20–Al(s)": [1.96], "C21–Co(s)": [2.11], "C33–Co(s)": [1.95], "O34–Co(s)": [1.97], "O34–Al(s)": [2.0, 2.05], "C35–Co(s)": [2.14], "C35–Al(s)": [2.5], "C37–Co(s)": [2.01], "O42–Al(s)": [1.96]}, "own_bonds_Å": {"C2–C5": 1.43, "C5–O6": 1.41, "C5–C7": 1.46, "C7–C9": 1.36, "C9–C10": 1.49, "C9–O14": 1.35, "C15–C19": 1.53, "Co1–O20": 1.99, "C19–O20": 1.39, "C19–C21": 1.47, "C21–C23": 1.44, "C23–C24": 1.5, "Co1–O28": 1.86, "C23–O28": 1.28, "C29–C33": 1.5, "C33–O34": 1.39, "C33–C35": 1.48, "C35–C37": 1.46, "C37–C38": 1.52, "Co1–O42": 1.88, "C37–O42": 1.43}, "bader_charge_e": -4.3, "bader_charges_e": {"Co1": 0.86, "C2": -0.34, "C5": 0.34, "O6": -1.2, "C7": -0.06, "C9": 0.52, "C10": 0.02, "O14": -1.27, "C15": -0.01, "C19": 0.33, "O20": -1.23, "C21": -0.2, "C23": 0.74, "C24": 0.0, "O28": -1.11, "C29": 0.03, "C33": 0.37, "O34": -1.3, "C35": -0.27, "C37": 0.31, "C38": 0.03, "O42": -1.2}, "work_function_eV": {"clean": 5.01, "with_it": 3.75}, "d_band_centre_of_the_bonded_atoms_when_clean_eV": -0.72, "moment_of_the_cell_μB": 3.06, "largest_move_of_a_slab_atom_Å": 0.25, "wavenumbers_cm-1": "69 80 88 94 102 110 115 127 141 145 150 171 173 182 194 195 201 209 219 224 226 238 266 277 282 292 299 303 308 313 333 345 350 376 394 411 420 427 429 437 448 501 505 508 525 530 554 565 576 580 647 657 666 745 758 784 798 801 803 880 893 909 937 952 965 968 976 987 988 996 1002 1005 1012 1014 1018 1050 1079 1122 1147 1179 1183 1194 1195 1196 1252 1310 1331 1334 1340 1344 1348 1349 1357 1397 1399 1405 1407 1409 1422 1423 1428 1430 1433 1442 1458 1582 2889 2901 2903 2906 2921 2927 2943 2952 2965 2968 2972 2977 2992 2994 3018 3019 3032 3039 3075 3082", "structure_Å": "Co1 0.00 0.00 1.97; C2 -5.31 2.84 1.75; H3 -4.92 3.84 2.00; H4 -6.22 2.63 2.31; C5 -4.28 1.84 1.78; O6 -2.98 2.28 1.50; C7 -4.42 0.62 2.59; H8 -5.26 0.57 3.28; C9 -3.56 -0.43 2.50; C10 -3.62 -1.67 3.32; H11 -4.36 -1.58 4.12; H12 -2.63 -1.87 3.76; H13 -3.88 -2.53 2.68; O14 -2.59 -0.38 1.55; C15 3.80 1.56 2.70; H16 3.50 1.37 3.75; H17 4.27 2.54 2.62; H18 4.53 0.78 2.43; C19 2.53 1.47 1.86; O20 1.98 0.20 1.94; C21 1.66 2.65 1.99; H22 2.23 3.55 2.26; C23 0.37 2.66 2.65; C24 -0.05 3.89 3.40; H25 0.44 3.90 4.39; H26 -1.14 3.88 3.54; H27 0.26 4.80 2.86; O28 -0.43 1.66 2.68; C29 -0.80 -5.36 2.92; H30 -1.75 -5.87 2.69; H31 -0.06 -6.10 3.27; H32 -0.98 -4.66 3.76; C33 -0.30 -4.58 1.75; O34 -1.24 -3.70 1.22; C35 1.09 -4.07 1.74; H36 1.76 -4.76 2.28; C37 1.41 -2.66 1.94; C38 2.41 -2.40 3.05; H39 3.15 -3.21 3.06; H40 2.93 -1.44 2.95; H41 1.87 -2.40 4.01; O42 0.22 -1.87 1.97; Al(s) 2.02 -0.55 0.13; Al(s) -0.45 -2.13 0.15; Co(s) -0.31 0.34 -0.26; Al(s) -5.12 4.35 -0.12; Co(s) -5.06 1.94 -0.10; Al(s) -2.57 1.01 0.16; Co(s) -2.78 3.54 -0.13; Co(s) -2.73 -1.40 -0.21; Co(s) 2.01 2.07 -0.01; Co(s) -0.40 -4.79 -0.19; Al(s) -2.79 -3.85 -0.03; Al(s) 2.00 -5.53 -0.08; Co(s) 1.90 -3.08 0.03"}}, "notes": ["Whatever has over nine atoms other than H is in a wider cell than the rest. Each energy is taken against its own cell's clean slab.", "In RPBE the top lies below the reactants or the products, so the barrier is only the rise to the higher of those."], "doubts": ["Some of these results are doubtful; see the notes after them."], "notes_on_the_results": {"doubts": ["Co(acac)2* has a moment, but r²SCAN+rVV10 would make the whole slab a magnet. So that method ran without spin, and its energy includes rev-vdW-DF2's change with spin, of -0.01 eV.", "Co(acac)2* had the program's warning on its electronic state: unconfirmed state.", "The top has a moment, but r²SCAN+rVV10 would make the whole slab a magnet. So that method ran without spin, and its energy includes rev-vdW-DF2's change with spin, of -0.24 eV."]}, "run_times": ["a search for a fragment's poses with the learned potential PET-MAD (154 atoms): 2,455 s on 16 vCPUs (AMD EPYC).", "a search for a step's saddles with the learned potential PET-MAD (154 atoms): 2,695 s on 16 vCPUs (AMD EPYC).", "rev-vdW-DF2 search for a saddle and its ends in our DFT code, with the learned potential PET-MAD choosing the steps, 2 runs (154 atoms): 1,339 to 10,607 s each on 16 vCPUs (AMD EPYC).", "rev-vdW-DF2 relaxation of a slab in our DFT code (112 atoms): 90 s on 16 vCPUs (AMD EPYC).", "rev-vdW-DF2 single point on a slab in our DFT code, with a search for lower electronic states, 4 runs (112 to 154 atoms): 39 to 1,154 s each on 16 vCPUs (AMD EPYC, Intel Xeon).", "r²SCAN+rVV10 single point on a slab in our DFT code, with a search for lower electronic states, 2 runs (112 to 154 atoms): 229 to 503 s each on 16 vCPUs (AMD EPYC).", "optB88-vdW single point on a slab in our DFT code, with a search for lower electronic states, 2 runs (112 to 154 atoms): 59 to 1,405 s each on 16 vCPUs (AMD EPYC, Intel Xeon).", "RPBE single point on a slab in our DFT code, with a search for lower electronic states, 2 runs (112 to 154 atoms): 37 to 1,590 s each on 16 vCPUs (AMD EPYC).", "searches for saddles and their ends with a learned potential, and not DFT (154 atoms): 43 s on one shared H100.", "rev-vdW-DF2 force constants of an adsorbate by finite differences in our DFT code, 7 runs (154 atoms): 1,639 to 4,001 s each on 16 vCPUs (AMD EPYC, Intel Xeon)."]}